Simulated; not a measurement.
{"formula": "Rb3MgH5", "space_group": "I4/mcm", "property": "elastic stiffness", "method": {"name": "r²SCAN, from the stresses under strains of about 1% with the atoms relaxed, at 0 K", "program": "dft", "known_error": "In our tests of r²SCAN on semiconductors and insulators without moments, the bulk modulus was typically 6% from the measured one (167 crystals), and the shear modulus 4%, mostly too high (57)."}, "notes": ["The constants are the independent ones, in Voigt's notation, with x along a and y in the plane of a and b.", "The first three moduli are a polycrystal's, as Hill's means of Reuss's and Voigt's bounds, and they give the sound speeds and the Debye temperature. The hydrostatic bulk modulus is a single crystal's, in the limit of zero pressure. The minimum conductivity is Cahill's estimate of what vibrations alone would carry in the same solid fully disordered, at high temperature, and isn't the crystal's.", "An elastically stable crystal can still have unstable vibrations.", "The remaining notes are on the crystal's structure and ground state.", "The gap in r²SCAN is typically 20 to 30% too narrow, by our tests."], "values": {"bulk_modulus_GPa": 14.1, "shear_modulus_GPa": 10.2, "young_modulus_GPa": 24.6, "poisson_ratio": 0.21, "elastically_stable": true, "elastic_constants_GPa": {"C11": 24.5, "C12": 6.1, "C13": 9.6, "C33": 28.2, "C44": 12.3, "C66": 9.9}, "density_g_per_cm3": 2.48, "hydrostatic_bulk_modulus_GPa": 14.0, "bulk_modulus_bounds_GPa": [14.0, 14.2], "shear_modulus_bounds_GPa": [10.0, 10.4], "universal_anisotropy_index": 0.18, "bulk_over_shear_modulus": 1.38, "young_moduli_along_x_y_z_GPa": [20.9, 20.9, 22.2], "linear_compressibilities_along_x_y_z_per_TPa": [27.4, 27.4, 16.8], "longitudinal_sound_speed_km_per_s": 3.34, "transverse_sound_speed_km_per_s": 2.03, "mean_sound_speed_km_per_s": 2.24, "debye_temperature_K": 241, "minimum_lattice_thermal_conductivity_W_per_m_K": 0.54}, "structure": {"cell": {"a": 7.886, "c": 12.295}, "sites": [["Rb", "4a", 0, 0, 0.25], ["Rb", "8h", 0.1795, 0.6795, 0], ["Mg", "4b", 0, 0.5, 0.25], ["H", "4c", 0, 0, 0], ["H", "16l", 0.1308, 0.6308, 0.3418]], "relaxed_in": "r²SCAN", "starting_structure": "a calculated one from the Materials Project"}, "ground_state": {"method": "r²SCAN", "program": "dft", "energy_above_hull_meV_per_atom": 15, "magnetic_order": "none"}, "notes_on_the_results": {"notes": ["The remaining notes are on the crystal's structure and ground state.", "The crystal's relaxation began in space group P4/ncc with 36 atoms in the primitive cell, and ended within 0.03 Å of the higher symmetry of space group I4/mcm."]}, "run_times": {"this_property": ["r²SCAN relaxation in a fixed cell for the elastic constants, 5 runs (18 atoms, 75 k-points): from 6 s (1 step) to 18 s (4 steps) on 16 vCPUs (AMD EPYC), summing to 60 s."]}}